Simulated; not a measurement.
{"formula": "SrMg2PtSi", "space_group": "I4mm", "property": "plasma frequency and Fermi velocity", "method": {"name": "r²SCAN", "program": "The DFT code and BoltzTraP2 26.3.1", "known_error": "In our tests on 28 metals, its plasma frequencies missed the measured ones by 13% in the median and were mostly too high, most of all in the magnets Fe and FeSn, at 1.7 and 2.6 times the measured."}, "notes": ["BoltzTraP2 interpolated the bands from 180 irreducible k-points. The sums over the Fermi surface are at 300 K, without spin–orbit coupling. The plasma frequency is Drude's, unscreened. All electrons are taken to have one mean free path λ, which isn't calculated. Correlations that make electrons heavier are left out."], "structure": {"cell": {"a": 4.459, "c": 11.138}, "sites": [["Sr", "2a", 0, 0, 0], ["Mg", "4b", 0, 0.5, 0.2469], ["Pt", "2a", 0, 0, 0.387], ["Si", "2a", 0, 0, 0.5998]], "relaxed_in": "r²SCAN", "starting_structure": "a calculated one from the Open Quantum Materials Database"}, "values": {"plasma_frequency_eV": 4.58, "rms_fermi_velocity_1e5_m_per_s": 7.06, "resistivity_times_mean_free_path_1e-16_ohm_m2": 18.7, "lowest_plasma_frequency_eV": 3.32, "highest_plasma_frequency_eV": 6.39, "resistivity_times_mean_free_path_along_best_axis_1e-16_ohm_m2": 10.7, "resistivity_times_mean_free_path_along_worst_axis_1e-16_ohm_m2": 29.9}, "ground_state": {"method": "r²SCAN", "program": "dft", "energy_above_hull_meV_per_atom": 68, "magnetic_order": "none"}, "notes_on_the_results": {"notes": ["The plasma frequency is 3.32 eV in the ab plane and 6.39 along c, with a root mean square of 4.58. On their own k-mesh, these sums have 0.36 states per eV and atom at the Fermi level.", "The resistivity times λ is 29.9 × 10⁻¹⁶ Ω m² in the ab plane and 10.7 along c, with a harmonic mean of 18.7."]}, "run_times": {"this_property": ["r²SCAN single point with band energies, 3 runs (5 atoms, 400 k-points): from 10 s (bands at 89 k-points) to 17 s (bands at 320 k-points) on 4 vCPUs (AMD EPYC), summing to 43 s.", "BoltzTraP2, band interpolation and Boltzmann transport, 2 runs (5 atoms, 4 bands): 10 s (89 irreducible k-points) and 11 s (180 irreducible k-points) on 4 vCPUs (AMD EPYC).", "Together these used 4.3 vCPU-minutes."]}}